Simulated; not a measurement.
{"formula": "Li2ZnSiTe4", "space_group": "I-4", "property": "spin–orbit splittings at the band edges", "method": {"name": "r²SCAN with spin–orbit coupling", "program": "dft", "known_error": "In our tests on 11 semiconductors with no atom heavier than tellurium, r²SCAN's split-off energies were typically 5% under the measured ones (in Carrier and Wei, arXiv:cond-mat/0403409), while its gaps are usually too narrow, and its spin splittings have had only one test against measurement (Sakano et al., arXiv:1205.3005)."}, "notes": ["The bands, and so the gap, were made self-consistent with spin–orbit coupling, with no atom moved.", "Coordinates of k are in the reciprocal axes of the conventional cell.", "The remaining notes are on the crystal's structure and ground state.", "The gap in r²SCAN+rVV10 is typically 20 to 30% too narrow, by our tests.", "With spin–orbit coupling a gap in r²SCAN+rVV10 is usually too narrow, so it needn't be nearer the real one than the gap without."], "values": {"r²SCAN_gap_without_the_coupling_eV": 1.93, "r²SCAN_gap_with_the_coupling_eV": 1.72, "valence_top_at": "near k = (0.01, 0, 0)", "conduction_bottom_at": "zone-boundary point k = (0, 0, 1)", "valence_split_off_energy_eV": 0.84, "valence_spin_splitting_meV": 6, "valence_spin_splitting_coefficient_α_eV_Å": 0.22, "conduction_spin_splitting_meV": 0, "conduction_spin_splitting_coefficient_α_eV_Å": 0.07}, "structure": {"cell": {"a": 6.333, "c": 11.489}, "sites": [["Li", "2a", 0, 0, 0], ["Li", "2c", 0, 0.5, 0.25], ["Zn", "2b", 0, 0, 0.5], ["Si", "2d", 0, 0.5, 0.75], ["Te", "8g", 0.227, 0.2631, 0.6258]], "relaxed_in": "r²SCAN+rVV10", "starting_structure": "a calculated one from the Alexandria database"}, "ground_state": {"method": "r²SCAN+rVV10", "program": "dft", "energy_above_hull_meV_per_atom": 3, "magnetic_order": "none"}, "notes_on_the_results": {"notes": ["Without the coupling, the valence edge at Γ has three levels within 193 meV. With it, the second pair of levels there lies 146 meV lower than the first, and the third 923 meV lower. That fits one threefold level which the crystal field has split, with a split-off energy of 836 meV, though the levels' orbitals weren't examined.", "Without the coupling, the conduction edge isn't a threefold level that lies clear of the other bands, so it gets no split-off energy.", "Spins at the valence edge: the band's two branches lie 6.0 meV apart. The edge lies 0.014 Å⁻¹ from Γ, where time reversal makes them meet, and 1.4 meV higher than the band there. Near Γ they part by 2αk, with a linear coefficient α of 0.22 eV Å across [0 0 1] and next to nothing along it. The spins turn the opposite way to k as k goes round the point, in Dresselhaus's pattern. Their component along any one axis makes up at most 50% of their squared length, with each direction of k weighted by its splitting squared. Rashba's pattern makes up 0% of the spins' squared length, with the same weights.", "Spins at the conduction edge: the band's two branches lie within 1 meV of each other. Near the zone-boundary point k = (0, 0, 1) they part by 2αk, with a linear coefficient α of 0.07 eV Å across [0 0 1] and next to nothing along it. The spins turn the opposite way to k as k goes round the point, in Dresselhaus's pattern. Their component along any one axis makes up at most 50% of their squared length, with each direction of k weighted by its splitting squared. Rashba's pattern makes up 0% of the spins' squared length, with the same weights."]}, "run_times": {"this_property": ["r²SCAN single point, 2 runs (8 atoms): 6 s (36 k-points) and 9 s (200 k-points) on 4 vCPUs (AMD EPYC).", "r²SCAN single point with band energies, 2 runs (8 atoms, 36 k-points): 13 s (bands at 32 k-points) and 16 s (bands at 62 k-points) on 4 vCPUs (AMD EPYC).", "r²SCAN+SOC single point with band energies (8 atoms, 36 k-points, with a search for the band edges over many further k-points): 38 s on 16 vCPUs (Intel Xeon).", "Together these used 13 vCPU-minutes."]}}